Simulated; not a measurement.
{"formula": "Sc3O3Se", "space_group": "R-3", "property": "effective masses", "method": {"name": "r²SCAN without spin–orbit coupling or phonons, as the bare bands' conductivity masses, averaged over each edge's carriers at 300 K", "program": "The DFT code and BoltzTraP2 26.3.1"}, "notes": ["A carrier's mass is the harmonic mean over directions.", "The distance to the next band is the least at one k-point, among the states within 0.1 eV of the edge.", "Coordinates of k are in the reciprocal axes of the conventional cell."], "caution": "Some of these results are doubtful; see the notes after them.", "values": {"electron_mass_mₑ": 0.76, "electron_masses_by_direction_mₑ": {"in the ab plane": 0.66, "along c": 1.1}, "electron_density_of_states_mass_mₑ": 0.75, "effective_density_of_conduction_states_at_300_K_per_cm3": 1.6e+19, "conduction_bottom_at": "zone-boundary point k = (0, 0, 1.5)", "distance_to_the_next_conduction_band_eV": 0.24, "hole_mass_mₑ": 3.5, "hole_masses_by_direction_mₑ": {"in the ab plane": 2.6, "along c": 9.2}, "hole_density_of_states_mass_mₑ": 11, "effective_density_of_valence_states_at_300_K_per_cm3": 9.5e+20, "valence_top_at": "near k = (0.39, 0.06, 1)", "distance_to_the_next_valence_band_eV": 2.4}, "structure": {"cell": {"a": 6.119, "c": 19.304}, "sites": [["Sc", "18f", -0.0007, 0.3322, 0.2353], ["O", "18f", 0.0025, 0.3284, 0.1236], ["Se", "6c", 0, 0, 0.3331]], "relaxed_in": "r²SCAN", "starting_structure": "a calculated one from the Alexandria database"}, "ground_state": {"method": "r²SCAN", "program": "dft", "energy_above_hull_meV_per_atom": 103, "magnetic_order": "none"}, "notes_on_the_results": {"notes": ["HSE06 puts the valence top at zone-boundary point k = (0.5, 0, 0.5), so the holes' masses may differ from these.", "The gap of these bands, 0.27 eV, is well under HSE06's with spin–orbit coupling, 0.70, so their edges may be other states than the real ones, or have other shapes.", "The remaining notes are on the crystal's structure and ground state.", "In r²SCAN, a gap as narrow as this crystal's is often half the real one, or less."], "on_the_method": {"known_error": "We have no test on bands as narrow as its holes', whose masses depend strongly on the functional, and whose real carriers often hop as small polarons."}}, "run_times": {"this_property": ["r²SCAN single point with band energies, 2 runs (14 atoms, 100 k-points): 10 s (bands at 1 k-point) and 23 s (bands at 43 k-points) on 4 vCPUs (Intel Xeon).", "r²SCAN single point with band energies, 4 runs (14 atoms, 100 k-points): from 29 s (bands at 271 k-points) to 31 s (bands at 320 k-points) on 16 vCPUs (Intel Xeon), summing to 2.0 min.", "BoltzTraP2, band interpolation and Boltzmann transport (14 atoms, 3 bands, 555 irreducible k-points): 4 s on 4 vCPUs (Intel Xeon).", "Together these used 34 vCPU-minutes."]}}